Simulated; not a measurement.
{"formula": "KFe(SO4)2", "space_group": "C2/m", "property": "relaxed structure and formation energy", "method": {"name": "r²SCAN+U (U = 2.5 eV on Fe)", "program": "dft", "known_error": "On oxides and halides with a U in our tests, it missed measured formation enthalpies by 0.03 eV per atom and volumes by 1% on average. Its competing phases and elements may have used any of our builds. Put on one zero, their energies agreed within 0.13 meV per atom in nine of ten, but about one magnetic run in fifty ended in another state."}, "notes": ["A learned potential took the relaxation's first steps, and DFT finished it. No distortion of lower symmetry was looked for, except any that an order of spins or orbitals brings, so the crystal may be unstable against one.", "The hull is built from a list of measured and predicted phases of these elements, in the same method. Most of those were relaxed by a learned potential and then loosely by DFT, which in a few left the potential's cell as it was.", "The energies of the metals with a U, and of O₂, F₂ and Cl₂, each have a shift that is fitted to measured formation enthalpies.", "A label such as O1 counts that element's sites, in the structure's order.", "The formation energy is relative to bcc K, Fe's fitted energy, orthorhombic S₈ and O₂'s fitted energy.", "Its gap is called direct or indirect in the zone of the magnetic cell, which is twice as large as the crystal's primitive cell and folds its bands.", "In our tests on oxides, the gap in r²SCAN with a U missed measured ones by 0.5 eV on average, and was about as often too wide as too narrow.", "r²SCAN+U can choose the wrong magnetic order, or give one to a crystal that really has none."], "values": {"formation_energy_eV_per_atom": -1.792, "energy_above_hull_meV_per_atom": 0, "band_gap_eV": 2.55, "gap_is_direct": true, "least_direct_gap_eV": 2.55, "density_g_per_cm3": 2.88, "volume_Å3_per_atom": 13.81, "magnetic_order": "antiferromagnetic", "kind_of_order_is_decided_in_this_method": true, "net_moment_μB_per_formula_unit": 0.0, "dimensions_of_bonding": 3, "is_polar": false, "nearest_neighbours_Å": {"S–O": 1.45, "Fe–O": 1.97, "K–O": 2.83}, "neighbours": {"K": "10 O (2 at 2.83, 4 at 2.85 and 4 at 3.13 Å)", "Fe": "6 O (2 at 1.97 and 4 at 2.02 Å) [FeO₆ octahedron, angles 87 to 93°]", "S": "4 O (1 at 1.45, 1 at 1.48 and 2 at 1.49 Å)", "O1": "1 S at 1.48 Å and 1 Fe at 1.97 Å (S–O–Fe 145°)", "O2": "1 S at 1.45 Å and 3 K (1 at 2.83 and 2 at 3.13 Å)", "O3": "1 S at 1.49 Å, 1 Fe at 2.02 Å (S–O–Fe 136°) and 1 K at 2.85 Å"}, "shortest_distances_of_other_pairs_Å": {"K–Fe": 3.93}, "lowest_mixture_of_other_formulas": [{"formula": "K3Fe(SO4)3", "space_group": "R-3", "share_of_atoms": 0.528, "formation_energy_eV_per_atom": -1.919, "structure_is_by_analogy": true}, {"formula": "Fe2(SO4)3", "space_group": "R-3", "share_of_atoms": 0.472, "formation_energy_eV_per_atom": -1.604, "structure_is_from": "the Materials Project"}], "energy_above_that_mixture_meV_per_atom": -22}, "measured": ["Measured at an unlisted temperature: a = 8.150 Å, b = 5.162 Å, c = 7.855 Å and β = 94.87° (Anthony et al., American Mineralogist 57, 1546, 1972; COD 9000286). The relaxed volume is 0.7% larger. In the measured cell, the relaxed fractional coordinates put every atom within 0.04 Å of its measured place.", "The measured enthalpy of formation is −1.764 eV per atom, at 298 K, by high-temperature oxide melt solution calorimetry, taken here to be of the form with space group C2/m (Forray et al., Geochimica et Cosmochimica Acta, 2005).", "The measured magnetic order is antiferromagnetic, in a sine-wave pattern, at 1.3 K, by neutron diffraction, on a powder (Serrano-González et al., Journal of Applied Physics, 1998).", "The measured isomer shift of its Fe atoms is 0.48 mm/s, at 295 K, by Mössbauer spectroscopy (Dyar et al., American Mineralogist, 2013).", "The measured quadrupole splitting of its Fe atoms is 0.31 mm/s, at 295 K, by Mössbauer spectroscopy (Dyar et al., American Mineralogist, 2013).", "A measured enthalpy of formation is usually for about 298 K, and from the elements in their standard states. It includes zero-point motion and the heat that the compound and its elements take up from 0 K, which a calculated formation energy leaves out.", "A real order can be non-collinear, or repeat over a longer distance than any of the few arrangements that are calculated.", "Measured: density 2.92 g/cm³ (yavapaiite, calculated from unit cell, X-ray).", "Measured: density 2.88 g/cm³ (yavapaiite).", "Measured: formation enthalpy -2042 kJ/mol (powder, 298 K, high-temperature oxide melt drop solution calorimetry).", "Measured: volume 13.72 Å³/atom (diffraction).", "Measured: volume 13.74 Å³/atom (diffraction)."], "structure": {"cell": {"a": 8.153, "b": 5.19, "c": 7.867, "beta": 95.31}, "sites": [["K", "2a", 0, 0, 0], ["Fe", "2c", 0, 0, 0.5], ["S", "4i", 0.372, 0, 0.7025], ["O", "4i", 0.2398, 0, 0.5605], ["O", "4i", 0.3128, 0, 0.8702], ["O", "8j", 0.0232, 0.2676, 0.317]], "relaxed_in": "r²SCAN+U (U = 2.5 eV on Fe)", "before_relaxation": {"source": "a measured one from the Crystallography Open Database", "space_group": "C2/m", "cell": {"a": 8.15, "b": 5.162, "c": 7.855, "beta": 94.87}, "sites": [["K", "2a", 0, 0, 0], ["Fe", "2c", 0, 0, 0.5], ["S", "4i", 0.37, 0, 0.702], ["O", "4i", 0.2369, 0, 0.5628], ["O", "4i", 0.3124, 0, 0.87], ["O", "8j", 0.0259, 0.267, 0.319]]}}, "notes_on_the_results": {"notes": ["Through its 6 O, Fe shares corners with 6 S. Through its 4 O, S shares corners with 3 Fe. That count leaves out K.", "Another structure of this formula, one from the Materials Project in space group P-1, is level with the crystal, and has nearly the same volume.", "The relaxed crystal is itself among the listed phases, and the Materials Project or the COD lists a sample in its space group.", "Occupations of the d shells' natural orbitals, out of 1 for each spin, with U = 2.5 eV on Fe: Fe, majority 1.00, 0.99 × 4 and minority 0.22 × 2, 0.10 × 2, 0.07."]}, "run_times": {"relaxation_and_ground_state": ["r²SCAN+U single point, 8 runs (spin-polarised): from 8 s (12 atoms, 64 k-points, light settings) to 16 s (24 atoms, 32 k-points, light settings) on 4 vCPUs (AMD EPYC), summing to 96 s.", "r²SCAN+U single point, 5 runs (spin-polarised): from 7 s (24 atoms, 36 k-points, light settings) to 24 s (24 atoms, 128 k-points) on 16 vCPUs (AMD EPYC), summing to 56 s.", "r²SCAN+U relaxation (12 atoms, 48 k-points, spin-polarised, 7 steps): 7 s on 16 vCPUs (AMD EPYC).", "r²SCAN+U single point (12 atoms, 64 k-points, light settings): 12 s on 4 vCPUs (AMD EPYC).", "r²SCAN+U single point with band energies, 3 runs (24 atoms, 128 k-points, spin-polarised): from 29 s (bands at 30 k-points) to 42 s (bands at 130 k-points) on 16 vCPUs (AMD EPYC), summing to 1.9 min.", "Together these used 54 vCPU-minutes."]}}